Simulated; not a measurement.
{"formula": "Ba2Ag2NiO2Se2", "space_group": "I4/mmm", "property": "electric field gradients and quadrupole couplings", "method": {"name": "r²SCAN", "program": "our DFT code", "known_error": "In our tests on 74 crystals, none a known magnet or with a U, 83 quadrupole couplings lay typically 10% from the measured ones, but small ones can be far off, and in four salts with nearly degenerate d orbitals Fe's Mössbauer splittings were mostly 1.6 to 3 times too large."}, "notes": ["The gradients are for atoms at rest. Vzz is the tensor's principal value of largest size. A coupling is the size of eQVzz/h, for the isotope's tabulated quadrupole moment Q (Stone, IAEA, INDC(NDS)-0833, 2021).", "The gradient at Ni is less sure than the known error says. In our repeats of gradients over 0.3 × 10²¹ V/m² that passed our other checks, our DFT code's and VASP's sizes differed by over a quarter at 17 of 48 sites of Ni and 12 of 44 of Ir, against 4% of all others.", "The gradients are those of the magnetic state, whose order, uneven filling of the orbitals or slight distortion can give a site a gradient or an asymmetry that the structure's symmetry forbids. Where it makes a site's atoms differ, the largest is given. An NQR line leaves out the hyperfine field of that order, which would split it.", "The remaining notes are on the crystal's structure and ground state.", "r²SCAN can choose the wrong magnetic order, or give one to a crystal that really has none."], "caution": "The crystal's structure or ground state is in some doubt; see the notes after the results.", "values": {"sites": {"Ag": {"Vzz_1e21_V_per_m2": -1.83, "asymmetry": 0.02}, "Ba": {"Vzz_1e21_V_per_m2": 1.76, "asymmetry": 0.0, "isotope": "137Ba", "quadrupole_coupling_size_MHz": 10.1, "highest_NQR_line_MHz": 5.04}, "Ni": {"Vzz_1e21_V_per_m2": 15.2, "asymmetry": 0.0, "isotope": "61Ni", "quadrupole_coupling_size_MHz": 59.4, "highest_NQR_line_MHz": 29.7}, "O": {"Vzz_1e21_V_per_m2": 9.46, "asymmetry": 0.27, "Vzz_axis": "at right angles to c (towards a neighbouring Ni)", "isotope": "17O", "quadrupole_coupling_size_MHz": 5.85, "highest_NQR_line_MHz": 1.73}, "Se": {"Vzz_1e21_V_per_m2": 15.7, "asymmetry": 0.0}}}, "structure": {"cell": {"a": 4.219, "c": 20.015}, "sites": [["Ag", "4d", 0, 0.5, 0.25], ["Ba", "4e", 0, 0, 0.4143], ["Ni", "2a", 0, 0, 0], ["O", "4c", 0, 0.5, 0], ["Se", "4e", 0, 0, 0.161]], "relaxed_in": "r²SCAN", "starting_structure": "a calculated one from the Open Quantum Materials Database"}, "ground_state": {"method": "r²SCAN", "program": "our DFT code", "energy_above_hull_meV_per_atom": 62, "magnetic_order": "antiferromagnetic"}, "notes_on_the_results": {"notes": ["By Löwdin's projections, O's p orbital along the axis of Vzz holds 1.59 electrons, and the two across it 1.74 each on average. These counts move charge from anions to cations, so they compare only between sites with like neighbours, and to about 0.03 electron. So small an imbalance says little about the gradient.", "The remaining notes are on the crystal's structure and ground state.", "Without a U, the gap in r²SCAN of a compound with moments on an open d shell can be several times too narrow."]}, "run_times": {"this_property": ["Our DFT code, r²SCAN single point with electric field gradients (18 atoms, 128 k-points, spin-polarised): 35 s on 16 vCPUs (AMD EPYC).", "Our DFT code, r²SCAN single point (18 atoms, 128 k-points, spin-polarised): 51 s on 16 vCPUs (AMD EPYC).", "Together these used 23 vCPU-minutes."]}}